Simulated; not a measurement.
{"material": "NbN", "space_group": "P-6m2 (187)", "method": "Plane-wave PAW DFT in our DFT code, on a perfect, fully ordered crystal, which may really be disordered, or stable only at another pressure or temperature. The main method, r²SCAN, relaxed it at 0 K within its space group, and searched its primitive cell for a lower electronic or magnetic state. Its Fermi surface is in r²SCAN, PBEsol, LAK (the meta-GGA of Lebeda, Aschebrock and Kümmel), HSE06 and r²SCAN with spin–orbit coupling, all from that structure and any moments, with no further search. Spin–orbit coupling is left out unless it's named. The interpolated bands were cut into sheets at a row of energies, for a thermal mean at 295 K, and Chambers's formula was summed over the electrons' semiclassical orbits on them, without magnetic breakdown. Except in any section on phonons, the scattering isn't calculated. Every state is assumed to have either the same mean free path λ or the same relaxation time, whose size then cancels from the weak-field Hall coefficient.", "definitions": "The Hall tensor R is that of E = (R B) × J, and is negative for electrons. Its mean is a third of its trace. The Hall density is 1/|eR|, from that mean, and counts the carriers only for a single round pocket. ρλ is the resistivity times an equal path, and its mean is that of the mean conductivity. The Hall mobility is the size of the mean R over the mean resistivity, so in an anisotropic metal it mixes directions. It's left out where the anisotropy is extreme, or puts it above the mobility for every choice of axes. The ballistic conductance is per area of the named plane. x lies along a, y in the plane of a and b, and z at right angles to both.", "tests": "Our tests, as shares of a Hall tensor's largest component (or of 0.5e-10 m³/C, if that is more), for assumed scattering: in the main method, finer meshes and sheets moved about 4,000 metals' tensors at 0 K by a median 0.3%, about one in 100 by over 10%, and the worst by 56%. Our own sum over the triangles stands in for the orbits where the usual sheets failed, where ρλ differs over tenfold between directions, or where the tensors at 0 and 295 K lie very far apart. In PBEsol, VASP with BoltzTraP2 repeated 131 cells of up to 8 atoms within a median 2.5% for equal paths and 5% for equal times, though a tenth were over about 20% off, and the worst 73%. The finer settings moved the mean transverse magnetoresistance at 100 T nm by a median 0.3% of itself and up to 20%, where it's over 0.001%. HSE06's k-mesh is twice as coarse as the others', and neither it nor the phonons' meshes were tested.", "lab_check": "Our Hall coefficients missed their lab check, which was fixed beforehand for equal paths. In 15 nonmagnetic compounds at room temperature, two of them silicides and none an aluminide, the main method's differed from the measured ones by a median 59%, with one sign wrong, and 5 of 14 elements' signs were wrong too. For equal times the compounds' differed by 57%, with no sign wrong. With the phonons' own scattering they differed by 39%, with no sign wrong, in the 14 that gave a value. Most of the measurements are of films or were read off figures, and three doubtful ones were left out. Other studies of three of our worst misses, which we looked for only afterwards, differ from those used by up to tenfold and lie nearer to ours, so these figures may overstate our errors up to twofold.", "series": ["The N–Nb system: Hall coefficients"], "doubts": ["Some of these results are doubtful; see the notes after them."], "with_the_phonons'_scattering": {"method": "The linearised Boltzmann equation was solved at 295 K, at each functional's own 0 K lattice and without spin–orbit coupling, with harmonic phonons and their couplings from density-functional perturbation theory. It leaves out thermal expansion, anharmonicity, defects and all other scattering. The mean free path is ρλ over the resistivity, averaged over three axes.", "by_method": {"r²SCAN": {"Hall_coefficient_1e-10_m3_C": {"field along a": 129.0, "field along c": 95.2, "mean": 118.0}, "resistivity_uohm_cm": {"along a": 36.7, "along c": 51.4, "mean": 40.6}, "mean_free_path_nm": 21.8, "Hall_mobility_cm2_V_s": 290.0, "cell_lengths_A": [2.953, 2.953, 2.876]}, "PBEsol": {"Hall_coefficient_1e-10_m3_C": {"field along a": 52.3, "field along c": 31.4, "mean": 45.3}, "resistivity_uohm_cm": {"along a": 27.0, "along c": 37.7, "mean": 29.8}, "mean_free_path_nm": 18.8, "Hall_mobility_cm2_V_s": 150.0, "cell_lengths_A": [2.935, 2.935, 2.856]}, "RPBE": {"Hall_coefficient_1e-10_m3_C": {"field along a": 81.6, "field along c": 54.9, "mean": 72.7}, "resistivity_uohm_cm": {"along a": 34.5, "along c": 48.2, "mean": 38.1}, "mean_free_path_nm": 18.1, "Hall_mobility_cm2_V_s": 190.0, "cell_lengths_A": [2.975, 2.975, 2.896]}}, "the_resistivity's_lab_check": "This method missed its lab check. At room temperature the main method differed from the measured phonon-limited resistivities of 10 compounds by a factor of 1.6 on average (7 too low). Studies of one compound can differ by 70%. It differed from 16 less certain values, most of which include defects' resistance, by a factor of 1.9 on average (15 too low)."}, "Hall_coefficient_at_295_K_for_assumed_scattering_1e-10_m3_C": {"r²SCAN": {"equal_mean_free_paths": {"field along a": 52.7, "field along c": 35.1, "mean": 46.8}, "equal_relaxation_times": {"field along a": 115.0, "field along c": 73.6, "mean": 101.0}}, "PBEsol": {"equal_mean_free_paths": {"field along a": 31.3, "field along c": 18.0, "mean": 26.9}, "equal_relaxation_times": {"field along a": 57.2, "field along c": 29.7, "mean": 48.0}}, "LAK": {"equal_mean_free_paths": {"field along a": 85.4, "field along c": 63.4, "mean": 78.0}, "equal_relaxation_times": {"field along a": 228.0, "field along c": 171.0, "mean": 209.0}}, "HSE06": {"equal_mean_free_paths": {"field along a": 80.3, "field along c": 75.6, "mean": 78.7}, "equal_relaxation_times": {"field along a": 407.0, "field along c": 321.0, "mean": 378.0}}, "r²SCAN with spin–orbit coupling": {"equal_mean_free_paths": {"field along a": 56.6, "field along c": 38.0, "mean": 50.4}, "equal_relaxation_times": {"field along a": 139.0, "field along c": 85.8, "mean": 121.0}}}, "its_mean_for_equal_paths": {"sign": "All 5 methods with a value have it positive, though they share that assumption.", "range_across_methods_1e-10_m3_C": 51.8, "as_percent_of_their_mean_size": 92.0}, "from_that_mean": {"r²SCAN": {"sign": "as of holes", "Hall_density_1e22_per_cm3": 0.133, "Hall_density_per_atom": 0.0145, "Hall_mobility_for_each_nm_of_path_cm2_V_s": 5.31}, "PBEsol": {"sign": "as of holes", "Hall_density_1e22_per_cm3": 0.232, "Hall_density_per_atom": 0.0252, "Hall_mobility_for_each_nm_of_path_cm2_V_s": 4.46}, "LAK": {"sign": "as of holes", "Hall_density_1e22_per_cm3": 0.08, "Hall_density_per_atom": 0.00869, "Hall_mobility_for_each_nm_of_path_cm2_V_s": 5.82}, "HSE06": {"sign": "as of holes", "Hall_density_1e22_per_cm3": 0.0793, "Hall_density_per_atom": 0.00861, "Hall_mobility_for_each_nm_of_path_cm2_V_s": 3.37}, "r²SCAN with spin–orbit coupling": {"sign": "as of holes", "Hall_density_1e22_per_cm3": 0.124, "Hall_density_per_atom": 0.0135, "Hall_mobility_for_each_nm_of_path_cm2_V_s": 5.37}}, "by_band_in_r²SCAN_for_equal_paths": {"about": "The bands near the Fermi level, upwards in energy, but for those with next to no part. Two that a screw axis sticks together on a face of the zone count as one.", "bands": [{"percent_of_the_conductivity": 62.3, "part_of_the_mean_Hall_coefficient_1e-10_m3_C": 69.1}, {"percent_of_the_conductivity": 37.7, "part_of_the_mean_Hall_coefficient_1e-10_m3_C": -22.3}]}, "magnetoresistance": {"about": "The rise of the resistivity in a field, in % and to no finer than 0.001, for equal paths. It depends only on the field times the path. A mean is over fields and currents along x, y and z. These values have no lab check.", "transverse_mean": {"r²SCAN": {"100 T nm": 1.1, "1000 T nm": 80.0}, "PBEsol": {"100 T nm": 0.82, "1000 T nm": 57.0}, "LAK": {"100 T nm": 1.4, "1000 T nm": 110.0}, "HSE06": {"100 T nm": 1.6, "1000 T nm": 130.0}, "r²SCAN with spin–orbit coupling": {"100 T nm": 1.1, "1000 T nm": 84.0}}, "longitudinal_mean": {"r²SCAN": {"100 T nm": 0.027, "1000 T nm": 0.9}, "PBEsol": {"100 T nm": 0.024, "1000 T nm": 1.0}, "LAK": {"100 T nm": 0.034, "1000 T nm": 0.81}, "HSE06": {"100 T nm": 0.024, "1000 T nm": 0.52}, "r²SCAN with spin–orbit coupling": {"100 T nm": 0.048, "1000 T nm": 1.2}}, "in_r²SCAN_at_100_T_nm": {"field along x": {"current along x": 0.034, "current along y": 0.86, "current along z": 1.0}, "field along y": {"current along x": 0.86, "current along y": 0.034, "current along z": 1.0}, "field along z": {"current along x": 1.3, "current along y": 1.3, "current along z": 0.014}}}, "Fermi_surface": {"r²SCAN": {"rho_lambda_1e-16_ohm_m2": {"along a": 78.2, "along c": 118.0, "mean": 88.1}, "mean_speed_1e5_m_s": 3.09, "ballistic_conductance_1e15_S_m2": {"(0001)": 0.0683, "(10-10)": 0.0911, "(11-20)": 0.0913, "(10-11)": 0.0838}}, "PBEsol": {"rho_lambda_1e-16_ohm_m2": {"along a": 53.9, "along c": 79.0, "mean": 60.3}, "mean_speed_1e5_m_s": 3.16, "ballistic_conductance_1e15_S_m2": {"(0001)": 0.0985, "(10-10)": 0.132, "(11-20)": 0.132, "(10-11)": 0.123}}, "LAK": {"rho_lambda_1e-16_ohm_m2": {"along a": 117.0, "along c": 188.0, "mean": 134.0}, "mean_speed_1e5_m_s": 3.2, "ballistic_conductance_1e15_S_m2": {"(0001)": 0.0444, "(10-10)": 0.0606, "(11-20)": 0.0606, "(10-11)": 0.0548}}, "HSE06": {"rho_lambda_1e-16_ohm_m2": {"along a": 197.0, "along c": 367.0, "mean": 233.0}, "mean_speed_1e5_m_s": 4.7, "ballistic_conductance_1e15_S_m2": {"(0001)": 0.0242, "(10-10)": 0.0355, "(11-20)": 0.0355, "(10-11)": 0.0313}}, "r²SCAN with spin–orbit coupling": {"rho_lambda_1e-16_ohm_m2": {"along a": 84.3, "along c": 121.0, "mean": 93.8}, "mean_speed_1e5_m_s": 2.97, "ballistic_conductance_1e15_S_m2": {"(0001)": 0.065, "(10-10)": 0.0845, "(11-20)": 0.0846, "(10-11)": 0.0792}}}, "at_0_K": {"Hall_coefficient_1e-10_m3_C": {"r²SCAN": {"equal_mean_free_paths": {"field along a": 56.2, "field along c": 37.5, "mean": 50.0}, "equal_relaxation_times": {"field along a": 123.0, "field along c": 77.9, "mean": 108.0}}, "PBEsol": {"equal_mean_free_paths": {"field along a": 32.2, "field along c": 18.6, "mean": 27.7}, "equal_relaxation_times": {"field along a": 59.9, "field along c": 31.2, "mean": 50.4}}, "LAK": {"equal_mean_free_paths": {"field along a": 94.2, "field along c": 68.7, "mean": 85.7}, "equal_relaxation_times": {"field along a": 256.0, "field along c": 192.0, "mean": 235.0}}, "HSE06": {"equal_mean_free_paths": {"field along a": 72.4, "field along c": 58.2, "mean": 67.7}, "equal_relaxation_times": {"field along a": 433.0, "field along c": 342.0, "mean": 403.0}}, "r²SCAN with spin–orbit coupling": {"equal_mean_free_paths": {"field along a": 58.4, "field along c": 38.9, "mean": 51.9}, "equal_relaxation_times": {"field along a": 149.0, "field along c": 92.5, "mean": 130.0}}}, "largest_change_of_a_component_with_finer_meshes_and_sheets_in_r²SCAN": {"equal_mean_free_paths": {"1e-10_m3_C": 0.096, "percent_of_the_largest_component": 0.2}, "equal_relaxation_times": {"1e-10_m3_C": 0.14, "percent_of_the_largest_component": 0.1}}}, "copper_calculated_likewise": {"Hall_coefficient_at_295_K_1e-10_m3_C": {"with_the_phonons'_scattering": {"r²SCAN": -0.399, "PBEsol": -0.389, "RPBE": -0.477}, "equal_mean_free_paths": {"r²SCAN": -0.357, "PBEsol": -0.358, "LAK": -0.35, "HSE06": -0.375}, "equal_relaxation_times": {"r²SCAN": -0.452, "PBEsol": -0.453, "LAK": -0.444, "HSE06": -0.472}}, "transverse_magnetoresistance_at_100_T_nm_percent": {"r²SCAN": 0.027, "PBEsol": 0.027, "LAK": 0.027, "HSE06": 0.028}}, "structure_in_r²SCAN": {"conventional_cell": {"lengths_A": [2.9531, 2.9531, 2.8763], "angles_deg": [90.0, 90.0, 120.0]}, "primitive_vectors_A": [[2.9531, 0.0, 0.0], [-1.4766, 2.5575, 0.0], [0.0, 0.0, 2.8763]], "fractional_sites": [["Nb", 0.0, 0.0, 0.0], ["N", 0.3333, 0.6667, 0.5]]}, "notes_on_the_results": {"doubts": ["In HSE06 its Fermi surface is small, so a slight shift of its bands or slight doping could change these values greatly."]}, "run_times": ["r²SCAN relaxation of the crystal, with a search for lower electronic states, in our DFT code (2 atoms): 39 s on 32 vCPUs (AMD EPYC 9755).", "r²SCAN Fermi sheets at 295 K, with their orbits in a magnetic field, in our DFT code (2 atoms): 18 s on 16 vCPUs (Intel Xeon).", "r²SCAN Fermi sheets at 0 K, with their orbits in a magnetic field, in our DFT code, 2 runs (2 atoms): 9 to 19 s each on 16 vCPUs (Intel Xeon).", "PBEsol Fermi sheets at 295 K, with their orbits in a magnetic field, in our DFT code (2 atoms): 24 s on 16 vCPUs (Intel Xeon).", "PBEsol Fermi sheets at 0 K, with their orbits in a magnetic field, in our DFT code (2 atoms): 15 s on 16 vCPUs (Intel Xeon).", "LAK Fermi sheets at 295 K, with their orbits in a magnetic field, in our DFT code (2 atoms): 32 s on 16 vCPUs (Intel Xeon).", "LAK Fermi sheets at 0 K, with their orbits in a magnetic field, in our DFT code (2 atoms): 8 s on 16 vCPUs (AMD EPYC).", "HSE06 Fermi sheets at 295 K, with their orbits in a magnetic field, in our DFT code (2 atoms): 41 s on 16 vCPUs (Intel Xeon).", "HSE06 Fermi sheets at 0 K, with their orbits in a magnetic field, in our DFT code (2 atoms): 13 s on 16 vCPUs (AMD EPYC).", "r²SCAN with spin–orbit coupling Fermi sheets at 295 K, with their orbits in a magnetic field, in our DFT code (2 atoms): 63 s on 16 vCPUs (Intel Xeon).", "r²SCAN with spin–orbit coupling Fermi sheets at 0 K, with their orbits in a magnetic field, in our DFT code (2 atoms): 19 s on 16 vCPUs (Intel Xeon).", "r²SCAN phonons and their Hall coefficient, in our DFT code (2 atoms): 631 s on 32 vCPUs (Intel Xeon).", "PBEsol relaxation of the crystal, with a search for lower electronic states, in our DFT code (2 atoms): 27 s on 32 vCPUs (Intel Xeon).", "PBEsol phonons and their Hall coefficient, in our DFT code (2 atoms): 250 s on 32 vCPUs (Intel Xeon).", "RPBE relaxation of the crystal, with a search for lower electronic states, in our DFT code (2 atoms): 42 s on 32 vCPUs (Intel Xeon).", "RPBE phonons and their Hall coefficient, in our DFT code (2 atoms): 778 s on 32 vCPUs (AMD EPYC)."]}